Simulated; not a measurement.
{"formula": "CsK3Na2Bi2", "space_group": "P3m1", "property": "orbital make-up of the electronic states", "method": {"name": "r²SCAN+rVV10, with Löwdin's projections of the states", "program": "our DFT code", "known_error": "In our tests on 61 crystals, our DFT code and VASP agreed within 0.05 eV on a centre and 1 point on a share nine times in ten, but another choice of orbitals often changes a share by 10 to 60% of itself, and typically moves a centre by 0.1 eV, or by 0.3 for an early metal's d and 0.7 for a metal's p."}, "notes": ["Our DFT code projects the states on free atoms' orbitals, made orthogonal by Löwdin's method, and our own script averages over energy, so counts and shares are approximate.", "A shell's centre is the mean energy of the middle 80% of its filled states, over all its element's atoms, and its marks are the means around their 10% and 90% points. Its count includes its share of the bonds, so a formally empty shell has one too.", "Energies are from the valence-band top, and states are counted down to −17 eV. A shell may have gaps between its marks, so its centre is a mean and needn't be a level. Weight in a distant band can pull a mark far out, and the centre too.", "The shares of the highest filled and the lowest empty state are means over any states that are degenerate with them. Those within 0.3 eV can differ, since a flatter band nearby can outweigh that state.", "The empty d shell of Cs isn't projected on, so the other atoms' shares take in part of that weight.", "These states are calculated without spin–orbit coupling, which would split Bi 6p and Cs 5p, and could mix or swap the make-up of the band edges.", "The remaining notes are on the crystal's structure and ground state.", "Without spin–orbit coupling, the gap in r²SCAN+rVV10 of a compound of Pb, Bi or Po can be far wider than the real one, as it is in PbTe and Bi₂Te₃.", "With spin–orbit coupling a gap in r²SCAN+rVV10 is usually too narrow, so it needn't be nearer the real one than the gap without."], "caution": "Some of these results are doubtful; see the notes after them.", "structure": {"cell": {"a": 5.724, "c": 11.548}, "sites": [["Cs", "1a", 0, 0, 0], ["K", "1a", 0, 0, 0.3317], ["K", "1b", "1/3", "2/3", 0.497], ["K", "1b", "1/3", "2/3", 0.8176], ["Na", "1c", "2/3", "1/3", 0.1872], ["Na", "1c", "2/3", "1/3", 0.6516], ["Bi", "1a", 0, 0, 0.6552], ["Bi", "1b", "1/3", "2/3", 0.1778]], "relaxed_in": "r²SCAN+rVV10", "starting_structure": "a calculated one from the Open Quantum Materials Database"}, "values": {"filled_shells": {"Cs 5p": {"electrons_per_atom": 6.0, "centre_eV": -9.56, "lower_mark_eV": -9.8, "upper_mark_eV": -9.0}, "K 3p": {"electrons_per_atom": 6.0, "centre_eV": -14.96, "lower_mark_eV": -15.3, "upper_mark_eV": -14.7}, "Bi 6s": {"electrons_per_atom": 1.8, "centre_eV": -9.13, "lower_mark_eV": -9.8, "upper_mark_eV": -8.8}, "Bi 6p": {"electrons_per_atom": 4.7, "centre_eV": -0.53, "lower_mark_eV": -1.3, "upper_mark_eV": -0.2}}, "shares_within_0.3_eV_of_the_valence_band_top_percent": {"Bi 6p": 92, "the rest": 8}, "shares_within_0.3_eV_of_the_conduction_band_bottom_percent": {"Bi 6s": 17, "Bi 6p": 13, "the rest": 69}, "shares_of_the_highest_filled_state_percent": {"Bi 6p": 95, "the rest": 5}, "shares_of_the_lowest_empty_state_percent": {"Bi 6s": 20, "the rest": 80}}, "ground_state": {"method": "r²SCAN+rVV10", "program": "our DFT code", "energy_above_hull_meV_per_atom": 24, "magnetic_order": "none"}, "notes_on_the_results": {"notes": ["The highest energy at which Cs 5p holds most of the states is −9.49 eV, and the next band begins 0.15 eV above that. The highest energy at which K 3p holds most of the states is −14.69 eV, and the next band begins 4.85 eV above that.", "At the conduction-band bottom the band is so light that few k-points lie near it, so the shares within 0.3 eV of it may be off by 10 points.", "The rest of the states lies in shells that aren't named, such as most elements' outer s, or in no orbital, as between the atoms. At the conduction-band bottom it is so large that the named shells are a poor description. Most metals' empty p shells aren't projected on, so their neighbours' counts and shares take in part of that weight."]}, "run_times": {"this_property": ["Our DFT code, r²SCAN+rVV10 single point with density of states (8 atoms, 108 k-points, 605-point k-mesh for the density of states): 33 s on 16 vCPUs (Intel Xeon)."]}}